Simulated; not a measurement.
{"formula": "Y(SeO4)Cl", "space_group": "C2/m", "property": "orbital make-up of the electronic states", "method": {"name": "r²SCAN, with Löwdin's projections of the states", "program": "our DFT code", "known_error": "In our tests on 61 crystals, our DFT code and VASP agreed within 0.05 eV on a centre and 1 point on a share nine times in ten, but another choice of orbitals often changes a share by 10 to 60% of itself, and typically moves a centre by 0.1 eV, or by 0.3 for an early metal's d and 0.7 for a metal's p."}, "notes": ["Our DFT code projects the states on free atoms' orbitals, made orthogonal by Löwdin's method, and our own script averages over energy, so counts and shares are approximate.", "A shell's centre is the mean energy of the middle 80% of its filled states, over all its element's atoms, and its marks are the means around their 10% and 90% points. Its count includes its share of the bonds, so a formally empty shell has one too.", "What a shell has below the lowest energy that is counted, as in the 2s bands of N, O and F, is left out, so its count can be short.", "Energies are from the valence-band top, and states are counted down to −12 eV. A shell may have gaps between its marks, so its centre is a mean and needn't be a level. Weight in a distant band can pull a mark far out, and the centre too.", "The shares of the highest filled and the lowest empty state are means over any states that are degenerate with them. Those within 0.3 eV can differ, since a flatter band nearby can outweigh that state.", "The d shell of Y is wide enough to take in part of the neighbours' states, so its weight in the filled states can be too high.", "These states are calculated without spin–orbit coupling, which would split Se 4p.", "The remaining notes are on the crystal's structure and ground state.", "The gap in r²SCAN is typically 20 to 30% too narrow, by our tests."], "caution": "Some of these results are doubtful; see the notes after them.", "values": {"filled_shells": {"Y 4d": {"electrons_per_atom": 1.1, "centre_eV": -3.66, "lower_mark_eV": -7.6, "upper_mark_eV": -1.2}, "Se 4p": {"electrons_per_atom": 1.4, "centre_eV": -6.7, "lower_mark_eV": -7.1, "upper_mark_eV": -4.7}, "Cl 3p": {"electrons_per_atom": 5.5, "centre_eV": -1.15, "lower_mark_eV": -2.7, "upper_mark_eV": -0.4}, "O 2p": {"electrons_per_atom": 4.9, "centre_eV": -3.46, "lower_mark_eV": -7.1, "upper_mark_eV": -1.6}}, "shares_within_0.3_eV_of_the_valence_band_top_percent": {"Cl 3p": 93, "Y 4d": 4, "O 2p": 1, "the rest": 2}, "shares_within_0.3_eV_of_the_conduction_band_bottom_percent": {"O 2p": 34, "Y 4d": 18, "Cl 3p": 1, "the rest": 47}, "shares_of_the_highest_filled_state_percent": {"Cl 3p": 93, "Y 4d": 4, "O 2p": 2, "the rest": 1}, "shares_of_the_lowest_empty_state_percent": {"O 2p": 32, "Y 4d": 24, "the rest": 44}}, "structure": {"cell": {"a": 9.9, "b": 7.064, "c": 6.609, "beta": 104.56}, "sites": [["Y", "4i", 0.2231, 0, 0.1273], ["Se", "4i", 0.3638, 0, 0.7307], ["Cl", "4i", 0.0204, 0, 0.7646], ["O", "4i", 0.2774, 0, 0.4884], ["O", "4i", 0.4694, 0, 0.241], ["O", "8j", 0.1873, 0.3223, 0.1397]], "relaxed_in": "r²SCAN", "starting_structure": "a calculated one from the Open Quantum Materials Database"}, "ground_state": {"method": "r²SCAN", "program": "our DFT code", "energy_above_hull_meV_per_atom": 0, "magnetic_order": "none"}, "notes_on_the_results": {"notes": ["The rest of the states lies in shells that aren't named, such as most elements' outer s, or in no orbital, as between the atoms. At the conduction-band bottom it is so large that the named shells are a poor description. Most metals' empty p shells aren't projected on, so their neighbours' counts and shares take in part of that weight."]}, "run_times": {"this_property": ["Our DFT code, r²SCAN single point with density of states (14 atoms, 100 k-points, 900-point k-mesh for the density of states): 30 s on 16 vCPUs (Intel Xeon)."]}}